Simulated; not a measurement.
{"series": "Metals at charge 0 in borosilicate glass with four B to 15 Si", "what_changes": "the metal", "about": "These values are gathered from the members' own records, and the series may have further members that aren't given here. A pair of members is compared in the methods that have both. The methods disagree on it if two put it in opposite orders, each by more than any stated margin, and it's otherwise too close to tell if one is within that margin. Signs are counted likewise. A percentage is null where the mean size is within the margin. Agreement between methods doesn't show that they're right.", "quantities": [{"quantity": "the barrier to moving 10 Å from the lowest site, in eV", "methods_and_checks": ["Plane-wave PAW DFT, at Γ, as means over one to four periodic amorphous cells. The cells were quenched by a learned potential, or built by bond switching with an assumed chemistry and annealed by one, and then relaxed by DFT. r²SCAN found the structures. The other methods are single points at its lowest sites and its one or two highest tops, and may themselves prefer others. DD-PBE0 is PBE0 with 1/ε∞ of exact exchange. The guest is one added atom, and a charge is the whole cell's. The barriers missed their check, as singly charged ions' barriers in SiO₂ and As₂Se₃ were about a quarter too low, and most other films and charges are unchecked. Cells scatter by about 20%, and barriers over 2.8 eV are usually too high, as lower chains are missed."], "members": [{"member": "Li", "note": "Some have doubts on their state or path.", "PBEsol": 0.98, "HSE06": 1.22, "DD-PBE0": 1.43}, {"member": "Be", "note": "Some have doubts on their state or path.", "r²SCAN": 3.72, "r²SCAN+rVV10": 3.68, "PBEsol": 3.42, "HSE06": 3.92, "DD-PBE0": 4.35}, {"member": "Al", "note": "Some have doubts on their state or path.", "r²SCAN": 2.26, "r²SCAN+rVV10": 2.21, "PBEsol": 1.88, "HSE06": 2.23, "DD-PBE0": 2.47}, {"member": "Ti", "note": "Some have doubts on their state or path.", "r²SCAN": 3.13, "r²SCAN+rVV10": 3.12, "PBEsol": 3.05, "HSE06": 2.97}, {"member": "Mn", "PBEsol": 2.45, "HSE06": 2.79, "DD-PBE0": 3.0}, {"member": "Co", "note": "Some have doubts on their state or path.", "r²SCAN+rVV10": 1.24, "PBEsol": 1.49, "HSE06": 1.31, "DD-PBE0": 1.39}, {"member": "Ni", "note": "Some have doubts on their state or path.", "r²SCAN": 1.17, "r²SCAN+rVV10": 1.17, "HSE06": 1.15, "DD-PBE0": 1.1}, {"member": "Cu", "note": "r²SCAN's cells give 0.64 and 0.26.", "r²SCAN": 0.45, "r²SCAN+rVV10": 0.44, "PBEsol": 0.38, "HSE06": 0.43, "DD-PBE0": 0.43}, {"member": "Zn", "r²SCAN+rVV10": 0.96, "PBEsol": 0.81, "HSE06": 1.21}, {"member": "Ge", "note": "Some have doubts on their state or path.", "r²SCAN": 1.66, "r²SCAN+rVV10": 1.65, "PBEsol": 1.65, "HSE06": 1.66, "DD-PBE0": 1.62}, {"member": "Mo", "r²SCAN": 1.83, "r²SCAN+rVV10": 1.83, "PBEsol": 1.65, "HSE06": 1.84, "DD-PBE0": 1.92}, {"member": "Ru", "PBEsol": 1.17, "HSE06": 0.95, "DD-PBE0": 0.84}, {"member": "Rh", "PBEsol": 1.4, "HSE06": 0.89, "DD-PBE0": 0.79}, {"member": "Pd", "note": "r²SCAN's cells give 0.75 and 0.73.", "r²SCAN": 0.74, "r²SCAN+rVV10": 0.74, "PBEsol": 0.88, "HSE06": 0.58, "DD-PBE0": 0.46}, {"member": "Ag", "note": "r²SCAN's cells give 0.47 and 0.31.", "r²SCAN": 0.39, "r²SCAN+rVV10": 0.35, "PBEsol": 0.28, "HSE06": 0.57, "DD-PBE0": 0.58}, {"member": "Cd", "r²SCAN": 1.32, "PBEsol": 1.13, "HSE06": 1.55, "DD-PBE0": 1.51}, {"member": "Sb", "note": "Some have doubts on their state or path.", "r²SCAN": 1.91, "r²SCAN+rVV10": 1.85, "HSE06": 2.02, "DD-PBE0": 1.96}, {"member": "Hf", "note": "Some have doubts on their state or path.", "r²SCAN": 4.54, "r²SCAN+rVV10": 4.55, "PBEsol": 4.26, "HSE06": 4.68, "DD-PBE0": 5.02}, {"member": "Ta", "note": "Some have doubts on their state or path.", "r²SCAN": 3.93, "r²SCAN+rVV10": 3.9, "PBEsol": 3.69, "HSE06": 3.83}, {"member": "W", "note": "Some have doubts on their state or path.", "r²SCAN": 3.72, "r²SCAN+rVV10": 3.7, "PBEsol": 3.58, "HSE06": 3.71}, {"member": "Re", "note": "Some have doubts on their state or path.", "r²SCAN": 2.28, "r²SCAN+rVV10": 2.26, "PBEsol": 2.42, "HSE06": 2.23}, {"member": "Os", "r²SCAN": 1.72, "r²SCAN+rVV10": 1.73, "HSE06": 1.78, "DD-PBE0": 1.88}, {"member": "Ir", "r²SCAN": 1.89, "r²SCAN+rVV10": 1.9, "PBEsol": 1.9, "HSE06": 1.86}, {"member": "Pt", "r²SCAN": 1.54, "r²SCAN+rVV10": 1.54, "PBEsol": 1.65, "HSE06": 1.48}, {"member": "Bi", "note": "Some have doubts on their state or path.", "r²SCAN": 2.05, "r²SCAN+rVV10": 1.98, "PBEsol": 1.7, "HSE06": 2.15, "DD-PBE0": 2.1}]}]}